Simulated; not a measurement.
{"formula": "Ba3BPS7", "space_group": "Pnma", "property": "band gap", "method": {"name": "HSE06, without phonons or spin–orbit coupling, but for the values that name the coupling", "program": "dft", "known_error": "In our tests on 150 semiconductors to which it gave 1 to 4 eV, HSE06 missed the measured gap by 0.3 eV on average, and was up to about 1 eV too narrow in ionic ones."}, "notes": ["HSE06's band edges were sought on its k-mesh, at points where the ground state's bands lie at or near their edges, and where its own levels pointed to a narrower gap. So a place that symmetry doesn't fix is usually taken from those bands, and is only rough.", "Coordinates of k are in the reciprocal axes of the conventional cell."], "values": {"band_gap_eV": 3.26, "gap_type": "direct", "valence_top_at": "near k = (0.19, 0, 0.01)", "conduction_bottom_at": "near k = (0.19, 0, 0.01)", "least_direct_gap_eV": 3.26, "band_gap_with_spin_orbit_eV": 3.26}, "structure": {"cell": {"a": 8.809, "b": 6.583, "c": 21.145}, "sites": [["Ba", "4c", 0.0054, 0.25, 0.1016], ["Ba", "4c", 0.4125, 0.25, 0.7753], ["Ba", "4c", 0.4891, 0.25, 0.076], ["B", "4c", 0.2599, 0.25, 0.2259], ["P", "4c", 0.2401, 0.25, 0.9433], ["S", "4c", 0.0939, 0.25, 0.8685], ["S", "4c", 0.2067, 0.25, 0.3094], ["S", "4c", 0.4655, 0.25, 0.9189], ["S", "8d", 0.213, 0.5023, 0.998], ["S", "8d", 0.2215, 0.5152, 0.6814]], "relaxed_in": "r²SCAN+rVV10", "starting_structure": "a measured one from the Crystallography Open Database"}, "ground_state": {"method": "r²SCAN+rVV10", "program": "dft", "energy_above_hull_meV_per_atom": 0, "band_gap_eV": 2.54, "magnetic_order": "none"}, "notes_on_the_results": {"notes": ["Spin–orbit coupling doesn't change the gap in r²SCAN on this structure, and so is taken not to change HSE06's."]}, "run_times": {"this_property": ["HSE06 single point with band energies (48 atoms, 6 k-points, bands at 8 k-points): 83 s on 32 vCPUs (AMD EPYC).", "r²SCAN single point, 2 runs (48 atoms): 13 s (12 k-points) and 21 s (40 k-points) on 16 vCPUs (AMD EPYC).", "r²SCAN single point with band energies, 5 runs (48 atoms, 12 k-points): from 18 s (bands at 10 k-points) to 42 s (bands at 34 k-points) on 16 vCPUs (AMD EPYC), summing to 2.3 min.", "r²SCAN+SOC single point with band energies (48 atoms, 12 k-points, with a search for the band edges over many further k-points): 81 s on 16 vCPUs (AMD EPYC).", "Together these used 1.9 vCPU-hours.", "Of these, the runs added for a study of the band edges with spin–orbit coupling (methods run: r²SCAN, r²SCAN+SOC) used 67 vCPU-minutes.", "A calculation may also rest on runs that weren't added for it."]}}